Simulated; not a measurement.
{"formula": "Rb3IrF7", "space_group": "Cm", "property": "electric field gradients and quadrupole couplings", "method": {"name": "r²SCAN", "program": "dft", "known_error": "These runs use the DFT code's usual PAW data, as the ground state did."}, "notes": ["The gradients are for atoms at rest. Vzz is the tensor's principal value of largest size. A coupling is the size of eQVzz/h, for the isotope's tabulated quadrupole moment Q (Stone, IAEA, INDC(NDS)-0833, 2021). A site's number counts its element's sites in the structure's order.", "Spin–orbit coupling is left out, which can move the gradients at and beside Ir. In our tests it moved some heavy elements' by next to nothing, and Bi's in Bi₂Se₃ by over half.", "The gradients are those of the magnetic state, whose order, uneven filling of the orbitals or slight distortion can give a site a gradient or an asymmetry that the structure's symmetry forbids. Where it makes a site's atoms differ, the largest is given. An NQR line leaves out the hyperfine field of that order, which would split it.", "The gradient at Ir depends on how its open d shell is filled, which spin–orbit coupling, left out here, can change. In our tests on four salts of Fe with nearly degenerate d orbitals, the splittings were mostly 1.6 to 3 times too large.", "The remaining notes are on the crystal's structure and ground state.", "The magnetic orders were compared without spin–orbit coupling, which is strong on Ir, and can change which is lowest.", "r²SCAN can choose the wrong magnetic order, or give one to a crystal that really has none."], "caution": "The crystal's structure or ground state is in some doubt; see the notes after the results.", "structure": {"cell": {"a": 7.493, "b": 8.074, "c": 7.185, "beta": 107.39}, "sites": [["Rb", "2a", 0, 0, 0], ["Rb", "4b", 0.1133, 0.2649, 0.5408], ["Ir", "2a", 0.5012, 0, 0.0467], ["F", "2a", 0.3929, 0, 0.2704], ["F", "2a", 0.6031, 0, 0.8222], ["F", "2a", 0.9103, 0, 0.6044], ["F", "4b", 0.1724, 0.33, 0.1803], ["F", "4b", 0.3293, 0.1676, 0.908]], "relaxed_in": "r²SCAN", "starting_structure": "a calculated one from the Alexandria database"}, "values": {"sites": {"Rb1": {"Vzz_1e21_V_per_m2": -3.04, "asymmetry": 0.61, "isotope": "87Rb", "quadrupole_coupling_size_MHz": 9.83, "highest_NQR_line_MHz": 5.21}, "Rb2": {"Vzz_1e21_V_per_m2": 8.49, "asymmetry": 0.63, "isotope": "87Rb", "quadrupole_coupling_size_MHz": 27.4, "highest_NQR_line_MHz": 14.6}, "Ir": {"Vzz_1e21_V_per_m2": -40.9, "asymmetry": 0.1, "Vzz_axis": "towards a neighbouring F", "isotope": "191Ir", "quadrupole_coupling_size_MHz": 806, "highest_NQR_line_MHz": 404}, "F1": {"Vzz_1e21_V_per_m2": 17.5, "asymmetry": 0.06}, "F2": {"Vzz_1e21_V_per_m2": 17.7, "asymmetry": 0.05}, "F3": {"Vzz_1e21_V_per_m2": -0.43, "asymmetry": 0.59}, "F4": {"Vzz_1e21_V_per_m2": 16.1, "asymmetry": 0.46}, "F5": {"Vzz_1e21_V_per_m2": 15.8, "asymmetry": 0.44}}}, "ground_state": {"method": "r²SCAN", "program": "dft", "energy_above_hull_meV_per_atom": 51, "magnetic_order": "ferromagnetic", "kind_of_order_is_decided_in_this_method": false}, "notes_on_the_results": {"notes": ["By Löwdin's projections in the DFT code, Ir's d orbitals hold 6.72 electrons, and dxy + dx²−y² − (dxz + dyz)/2 − dz² is −0.68, with z along the axis of Vzz. These counts move charge from anions to cations, so they compare only between sites with like neighbours, and to about 0.03 electron. A positive imbalance makes Vzz more positive, but uneven p orbitals, which aren't counted, often outweigh it.", "The gradient at Ir is less sure than the known error says.", "The remaining notes are on the crystal's structure and ground state.", "The crystal's relaxation moved far from the starting structure.", "The magnetic order is undecided, since the lowest states are too close to rank with confidence.", "Without a U, the gap in r²SCAN of a compound with moments on an open d shell can be several times too narrow.", "We don't give the band gap with spin–orbit coupling, which is in doubt."]}, "run_times": {"this_property": ["r²SCAN single point with electric field gradients (11 atoms, 200 k-points, spin-polarised): 2.3 min on 4 vCPUs (Intel Xeon).", "r²SCAN single point (11 atoms, 200 k-points, spin-polarised): 52 s on 16 vCPUs (Intel Xeon).", "Together these used 23 vCPU-minutes."]}}